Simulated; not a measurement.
{"formula": "C16H26Cl2N2O16", "space_group": "P-1", "property": "relaxed structure and formation energy", "method": {"name": "r²SCAN+rVV10", "program": "dft", "known_error": "On molecular and organic crystals with hydrogen in our tests, none with a Hubbard U, it put 14 formation energies 0.1 eV per atom below their measured enthalpies, and made volumes 5% too small, on average. Its competing phases and elements may have used any of our builds. Put on one zero, their energies agreed within 0.13 meV per atom in nine of ten, but about one magnetic run in fifty ended in another state."}, "notes": ["DFT took every step of the relaxation. No distortion of lower symmetry was looked for, except any that an order of spins or orbitals brings, so the crystal may be unstable against one.", "The hull is built from a list of measured and predicted phases of these elements, in the same method. Most of those were relaxed by a learned potential and then loosely by DFT, which in a few left the potential's cell as it was.", "The formation energy leaves out zero-point energy, which matters with so much hydrogen, and in our tests those of compounds rich in N–H bonds lay 0.06 to 0.19 eV per atom below their measured enthalpies.", "The cohesive energy is relative to free atoms, and not to free molecules.", "An organic compound can lie far above the hull and still keep, since its bonds change only over high barriers.", "The groups are judged by their atoms' distances, and leave out bonds to metals.", "A label such as C1 counts that element's sites, in the structure's order.", "The formation energy is relative to graphite, H₂ molecules, O₂ molecules, N₂ molecules and Cl₂ molecules.", "Our list of phases has no other structure of this formula, so none was compared.", "In a crystal of molecules, the gap in r²SCAN+rVV10 was typically 35 to 45% narrower than by G₀W₀ in our tests."], "caution": "Some of these results are doubtful; see the notes after them.", "values": {"formation_energy_eV_per_atom": -0.371, "energy_above_hull_meV_per_atom": 465, "cohesive_energy_eV_per_atom": 4.27, "band_gap_eV": 3.04, "gap_is_direct": false, "least_direct_gap_eV": 3.09, "density_g_per_cm3": 1.74, "volume_Å3_per_atom": 8.82, "magnetic_order": "none", "covalent_groups_of_non_metals_per_formula_unit": {"C16H22N2O6": 1, "H2O": 2, "ClO4": 2}, "dimensions_of_bonding": 0, "is_polar": false, "nearest_neighbours_Å": {"H–O": 0.97, "H–N": 1.06, "C–H": 1.08, "C–O": 1.26, "O–Cl": 1.44}, "neighbours": {"C1": "3 H at 1.09 Å and 1 N at 1.49 Å", "C2 and C7": "2 H at 1.09 Å (109 to 110° apart), 1 N at 1.49 to 1.51 Å and 1 C at 1.48 to 1.52 Å (N–C–C 111 to 114°)", "C3, C4 and C6": "1 O at 1.26 to 1.36 Å and 2 C at 1.36 to 1.48 Å", "C5": "1 H at 1.08 Å and 2 C at 1.35 and 1.42 Å (C–C–C 120°)", "C8": "1 H at 1.08 Å, 1 O at 1.33 Å and 1 C at 1.35 Å (O–C–C 123°)", "H1, H2, H3, H4, H6, H8, H9, H10 and H11": "1 C at 1.08 to 1.09 Å", "H5": "1 N at 1.06 Å, facing 1 O at 1.63 Å (N–H···O 178°)", "H7, H12 and H13": "1 O at 0.97 to 0.99 Å, facing 1 O at 1.81 to 1.96 Å (O–H···O 159 to 165°)", "O1, O2, O3 and O7": "1 Cl at 1.44 to 1.47 Å", "O4": "1 H at 0.99 Å and 1 C at 1.33 Å", "O5": "1 C at 1.26 Å", "O6": "2 C at 1.33 and 1.36 Å (120° apart)", "O8": "2 H at 0.97 Å (104° apart)", "N": "1 H at 1.06 Å and 3 C (2 at 1.49 and 1 at 1.51 Å)", "Cl": "4 O (2 at 1.44, 1 at 1.45 and 1 at 1.47 Å)"}, "lowest_mixture_of_other_formulas": [{"formula": "H2O", "space_group": "R-3", "share_of_atoms": 0.435, "formation_energy_eV_per_atom": -1.067, "structure_is_from": "the Materials Project"}, {"formula": "C", "share_of_atoms": 0.202}, {"formula": "NH4Cl", "space_group": "P-43m", "share_of_atoms": 0.194, "formation_energy_eV_per_atom": -0.706, "structure_is_from": "the Materials Project"}, {"formula": "CO2", "space_group": "Pa-3", "share_of_atoms": 0.169, "formation_energy_eV_per_atom": -1.384, "structure_is_from": "the Materials Project"}], "energy_above_that_mixture_meV_per_atom": 465}, "structure": {"cell": {"a": 7.844, "b": 8.118, "c": 10.314, "alpha": 97.02, "beta": 116.37, "gamma": 104.99}, "sites": [["C", "2i", -0.0055, 0.4216, 0.1966], ["C", "2i", 0.0424, 0.5038, 0.5828], ["C", "2i", 0.231, 0.0729, 0.3848], ["C", "2i", 0.2417, 0.9204, 0.4442], ["C", "2i", 0.2516, 0.0657, 0.2542], ["C", "2i", 0.2718, 0.784, 0.377], ["C", "2i", 0.2966, 0.6267, 0.4318], ["C", "2i", 0.2839, 0.9257, 0.1959], ["H", "2i", 0.0694, 0.4783, 0.8427], ["H", "2i", 0.0697, 0.3825, 0.605], ["H", "2i", 0.1263, 0.706, 0.8449], ["H", "2i", 0.1049, 0.4146, 0.1614], ["H", "2i", 0.1435, 0.3627, 0.397], ["H", "2i", 0.184, 0.6156, 0.6532], ["H", "2i", 0.2118, 1.0259, 0.6052], ["H", "2i", 0.2448, 0.1726, 0.2011], ["H", "2i", 0.3066, 0.9121, 0.0997], ["H", "2i", 0.3638, 0.6581, 0.5535], ["H", "2i", 0.3937, 0.5795, 0.3988], ["H", "2i", 0.4141, 0.4022, 0.7273], ["H", "2i", 0.4217, 0.427, 0.1544], ["O", "2i", 0.2085, 0.2676, 0.9627], ["O", "2i", 0.262, 1.0046, 0.8911], ["O", "2i", 0.2236, 0.2021, 0.7387], ["O", "2i", 0.2246, 0.9151, 0.5667], ["O", "2i", 0.2092, 0.1984, 0.4526], ["O", "2i", 0.2944, 0.7883, 0.2539], ["O", "2i", 0.5222, 0.2852, 0.9761], ["O", "2i", 0.4991, 0.5192, 0.7378], ["N", "2i", 0.1006, 0.4709, 0.3644], ["Cl", "2i", 0.3064, 0.189, 0.8944]], "relaxed_in": "r²SCAN+rVV10", "before_relaxation": {"source": "a measured one from the Crystallography Open Database", "space_group": "P-1", "cell": {"a": 7.871, "b": 8.087, "c": 10.257, "alpha": 97.56, "beta": 112.17, "gamma": 103.38}, "sites": [["C", "2i", 0.0177, 0.4287, 0.2018], ["C", "2i", 0.0343, 0.4995, 0.5801], ["C", "2i", 0.2484, 0.0711, 0.3874], ["C", "2i", 0.2485, 0.9145, 0.4427], ["C", "2i", 0.2789, 0.0645, 0.2584], ["C", "2i", 0.2805, 0.7777, 0.376], ["C", "2i", 0.2962, 0.6165, 0.4268], ["C", "2i", 0.3119, 0.9248, 0.2], ["H", "2i", 0.032, 0.482, 0.834], ["H", "2i", 0.058, 0.394, 0.594], ["H", "2i", 0.085, 0.663, 0.827], ["H", "2i", 0.109, 0.405, 0.165], ["H", "2i", 0.142, 0.367, 0.395], ["H", "2i", 0.151, 0.596, 0.636], ["H", "2i", 0.207, 0.99, 0.595], ["H", "2i", 0.274, 0.16, 0.214], ["H", "2i", 0.345, 0.914, 0.123], ["H", "2i", 0.352, 0.645, 0.539], ["H", "2i", 0.381, 0.575, 0.401], ["H", "2i", 0.434, 0.4, 0.744], ["H", "2i", 0.49, 0.428, 0.168], ["O", "2i", 0.1524, 0.2507, 0.9472], ["O", "2i", 0.2003, 0.9844, 0.8745], ["O", "2i", 0.2205, 0.1976, 0.7439], ["O", "2i", 0.2205, 0.9067, 0.5631], ["O", "2i", 0.2236, 0.1978, 0.4546], ["O", "2i", 0.3134, 0.7823, 0.2538], ["O", "2i", 0.4605, 0.244, 0.978], ["O", "2i", 0.4796, 0.5284, 0.7484], ["N", "2i", 0.1067, 0.4696, 0.3629], ["Cl", "2i", 0.2589, 0.1685, 0.8874]]}}, "measured": ["The calculation began from the structure of COD 4027010 (Journal of Organic Chemistry, 2012, doi:10.1021/jo202270j)."], "notes_on_the_results": {"notes": ["The crystal's relaxation moved far from the starting structure.", "The strongest bonds, judged by their lengths, form separate C₁₆H₂₂O₆N₂, ClO₄ and H₂O groups, and the shortest contact between those is H–O at 1.63 Å. That joins two of one kind of part, and not parts of different kinds. Between atoms other than H it is O–N at 2.69 Å.", "Started from a learned potential's guess instead, DFT ends with 34 of the 62 atoms over 0.15 Å from the places that are given, by up to 0.69 Å for H, in a cell that is strained by up to 6%. That is 17 meV higher for all 62 atoms together.", "No moments survive from a start with parallel spins.", "The band gap is indirect, from Γ to the zone-boundary point k = (0.5, 0, 0). The least direct gap lies at the zone-boundary point k = (0, 0, 0.5). Here k is in the reciprocal axes of the conventional cell."]}, "run_times": {"relaxation_and_ground_state": ["The learned potential PET-MAD, first guess at the structure, which DFT may not use (62 atoms): 47 s on 4 vCPUs (AMD EPYC).", "r²SCAN+rVV10 single point, 2 runs (62 atoms, 18 k-points, spin-polarised): 17 to 23 s each on 16 vCPUs (Intel Xeon).", "r²SCAN+rVV10 relaxation, 6 runs (62 atoms): from 32 s (75 k-points, 2 steps) to 58 s (12 k-points, 13 steps) on 16 vCPUs, summing to 4.4 min.", "r²SCAN+rVV10 single point with band energies, 2 runs (62 atoms, 18 k-points): 15 s (bands at 37 k-points) and 62 s (bands at 94 k-points) on 16 vCPUs (Intel Xeon).", "Together these used 1.8 vCPU-hours."]}}